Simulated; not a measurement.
{"formula": "Sb(TeO3)Cl", "space_group": "Pnma", "property": "relaxed structure and formation energy", "method": {"name": "r²SCAN+rVV10", "program": "our DFT code", "known_error": "On layered crystals in our tests, it missed measured formation enthalpies by 0.08 eV per atom and volumes by 1.9% on average. Its competing phases and elements may have used any of our builds. Put on one zero, their energies agreed within 0.13 meV per atom in nine of ten, but about one magnetic run in fifty ended in another state."}, "notes": ["A learned potential took the relaxation's first steps, and DFT finished it. No distortion of lower symmetry was looked for, except any that an order of spins or orbitals brings, so the crystal may be unstable against one.", "The values with spin–orbit coupling rest on a further run, with no atom moved. All the others leave it out. In our tests on six compounds, our DFT code and VASP differed by 0.01 eV per atom on average in the coupling's effect on the formation energy.", "The hull is built from a list of measured and predicted phases of these elements, in the same method. Most of those were relaxed by a learned potential and then loosely by DFT, which in a few left the potential's cell as it was.", "A label such as O1 counts that element's sites, in the structure's order.", "Our list of phases has no other structure of this formula, so none was compared.", "The gap in r²SCAN+rVV10 is typically 20 to 30% too narrow, by our tests."], "values": {"formation_energy_eV_per_atom": -1.262, "energy_above_hull_meV_per_atom": 0, "cohesive_energy_eV_per_atom": 3.79, "band_gap_eV": 3.74, "gap_is_direct": false, "least_direct_gap_eV": 3.8, "density_g_per_cm3": 5.08, "volume_Å3_per_atom": 18.12, "magnetic_order": "none", "formation_energy_with_spin_orbit_eV_per_atom": -1.246, "band_gap_with_spin_orbit_eV": 3.68, "least_direct_gap_with_spin_orbit_eV": 3.72, "dimensions_of_bonding": 2, "is_polar": false, "nearest_neighbours_Å": {"Te–O": 1.9, "Sb–O": 2.01, "Sb–Cl": 3.0}, "neighbours": {"Sb": "3 O (2 at 2.01 and 1 at 2.02 Å) and 3 Cl (1 at 3.00 and 2 at 3.56 Å) [SbO₃ trigonal pyramid; 4 more O at 3.16 to 3.66 Å]", "Te": "3 O (1 at 1.90 and 2 at 1.91 Å) [TeO₃ trigonal pyramid]", "Cl": "3 Sb (1 at 3.00 and 2 at 3.56 Å)", "O1": "1 Te at 1.90 Å and 1 Sb at 2.02 Å (Te–O–Sb 128°)", "O2": "1 Te at 1.91 Å and 1 Sb at 2.01 Å (Te–O–Sb 123°)"}, "shortest_distances_of_other_pairs_Å": {"Sb–Te": 3.43}, "lowest_mixture_of_other_formulas": [{"formula": "SbO2", "space_group": "C2/c", "share_of_atoms": 0.402, "formation_energy_eV_per_atom": -1.571, "structure_is_from": "the Materials Project"}, {"formula": "Te6O11Cl2", "space_group": "Cmcm", "share_of_atoms": 0.4, "formation_energy_eV_per_atom": -1.106, "structure_is_from": "the Materials Project"}, {"formula": "SbCl3", "space_group": "Pnma", "share_of_atoms": 0.13, "formation_energy_eV_per_atom": -1.099, "structure_is_from": "the Materials Project"}, {"formula": "Te3Cl2", "space_group": "P2_1/c", "share_of_atoms": 0.067, "formation_energy_eV_per_atom": -0.421, "structure_is_from": "the Materials Project"}], "energy_above_that_mixture_meV_per_atom": -15}, "structure": {"cell": {"a": 11.17, "b": 5.409, "c": 7.197}, "sites": [["Sb", "4c", 0.2487, 0.25, 0.0773], ["Te", "4c", 0.4297, 0.25, 0.6761], ["Cl", "4c", 0.0787, 0.25, 0.4003], ["O", "4c", 0.2798, 0.25, 0.8003], ["O", "8d", 0.1249, 0.5027, 0.0075]], "relaxed_in": "r²SCAN+rVV10", "before_relaxation": {"source": "a calculated one from the Materials Project", "space_group": "Pnma", "cell": {"a": 11.674, "b": 5.512, "c": 7.277}, "sites": [["Sb", "4c", 0.2425, 0.25, 0.0825], ["Te", "4c", 0.4242, 0.25, 0.6803], ["Cl", "4c", 0.0773, 0.25, 0.3959], ["O", "4c", 0.2794, 0.25, 0.8046], ["O", "8d", 0.1258, 0.5047, 0.0082]]}}, "notes_on_the_results": {"notes": ["Through its 3 Cl and 3 O, Sb shares corners with 6 Sb (Sb–Cl–Sb 86 to 99°) and 3 Te. Through its 3 O, Te shares corners with 3 Sb.", "The strongest bonds, judged by their lengths, form layers, and the shortest contact between those is O–O at 2.79 Å.", "The formation energy is relative to rhombohedral Sb, trigonal Te, Cl₂ molecules and O₂ molecules.", "The relaxed crystal is itself among the listed phases, one from the Materials Project, and the Materials Project or the COD lists a sample in its space group.", "No moments survive from a start with parallel spins.", "The band gap is indirect, from Γ to a point near k = (0.22, 0, 0.41). The least direct gap lies at a point near k = (0, 0.16, 0). Here k is in the reciprocal axes of the conventional cell."]}, "run_times": {"relaxation_and_ground_state": ["Our DFT code, r²SCAN+rVV10 single point, 2 runs (24 atoms): 8 s (18 k-points) and 35 s (24 k-points, spin-polarised) on 4 vCPUs.", "Our DFT code, r²SCAN+rVV10 relaxation, 2 runs (24 atoms): 14 s (96 k-points, 2 steps) and 19 s (24 k-points, 9 steps) on 16 vCPUs.", "Our DFT code, r²SCAN+rVV10 single point with band energies, 3 runs (24 atoms, 24 k-points): from 13 s (bands at 10 k-points) to 41 s (bands at 29 k-points) on 4 vCPUs (Intel Xeon), summing to 94 s.", "Our DFT code, r²SCAN+rVV10+SOC single point with band energies (24 atoms, 18 k-points, bands at 14 k-points): 22 s on 16 vCPUs (Intel Xeon).", "Together these used 24 vCPU-minutes."]}}